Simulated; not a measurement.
{"formula": "KMnCrSe3", "space_group": "P2_1/m", "property": "electric field gradients and quadrupole couplings", "method": {"name": "r²SCAN", "program": "dft", "known_error": "In our tests on 74 crystals, none a known magnet or with a U, 83 quadrupole couplings lay typically 10% from the measured ones, but small ones can be far off, and in four salts with nearly degenerate d orbitals Fe's Mössbauer splittings were mostly 1.6 to 3 times too large."}, "notes": ["The gradients are for atoms at rest. Vzz is the tensor's principal value of largest size. A coupling is the size of eQVzz/h, for the isotope's tabulated quadrupole moment Q (Stone, IAEA, INDC(NDS)-0833, 2021). A site's number counts its element's sites in the structure's order.", "The gradients are those of the magnetic state, whose order, uneven filling of the orbitals or slight distortion can give a site a gradient or an asymmetry that the structure's symmetry forbids. Where it makes a site's atoms differ, the largest is given. An NQR line leaves out the hyperfine field of that order, which would split it.", "The remaining notes are on the crystal's structure and ground state.", "r²SCAN can choose the wrong magnetic order, or give one to a crystal that really has none."], "caution": "The crystal's structure or ground state is in some doubt; see the notes after the results.", "values": {"sites": {"K": {"Vzz_1e21_V_per_m2": -0.99, "asymmetry": 0.39, "isotope": "39K", "quadrupole_coupling_size_MHz": 1.44, "highest_NQR_line_MHz": 0.738}, "Mn": {"Vzz_1e21_V_per_m2": -2.72, "asymmetry": 0.07, "Vzz_axis": "towards a neighbouring Se", "isotope": "55Mn", "quadrupole_coupling_size_MHz": 21.7, "highest_NQR_line_MHz": 6.51}, "Cr": {"Vzz_1e21_V_per_m2": 1.45, "asymmetry": 0.46, "isotope": "53Cr", "quadrupole_coupling_size_MHz": 5.27, "highest_NQR_line_MHz": 2.73}, "Se1": {"Vzz_1e21_V_per_m2": 4.97, "asymmetry": 0.64}, "Se2": {"Vzz_1e21_V_per_m2": -6.69, "asymmetry": 0.33}, "Se3": {"Vzz_1e21_V_per_m2": 6.01, "asymmetry": 0.44}}}, "structure": {"cell": {"a": 8.486, "b": 3.878, "c": 9.672, "beta": 111.62}, "sites": [["K", "2e", 0.2245, 0.25, 0.2435], ["Mn", "2e", 0.0794, 0.25, 0.6114], ["Cr", "2e", 0.6716, 0.25, 0.1411], ["Se", "2e", 0.1278, 0.25, 0.874], ["Se", "2e", 0.5281, 0.25, 0.8636], ["Se", "2e", 0.7685, 0.25, 0.4466]], "relaxed_in": "r²SCAN", "starting_structure": "a calculated one from the Alexandria database"}, "ground_state": {"method": "r²SCAN", "program": "dft", "energy_above_hull_meV_per_atom": 21, "magnetic_order": "antiferromagnetic"}, "notes_on_the_results": {"notes": ["By Löwdin's projections, Mn's d orbitals hold 5.50 electrons, and dxy + dx²−y² − (dxz + dyz)/2 − dz² is −0.03, with z along the axis of Vzz. These counts move charge from anions to cations, so they compare only between sites with like neighbours, and to about 0.03 electron. A positive imbalance makes Vzz more positive, but uneven p orbitals, which aren't counted, often outweigh it.", "The remaining notes are on the crystal's structure and ground state.", "Without a U, the gap in r²SCAN of a compound with moments on an open d shell can be several times too narrow."]}, "run_times": {"this_property": ["r²SCAN single point with electric field gradients (24 atoms, 72 k-points, spin-polarised): 2.4 min on 16 vCPUs (Intel Xeon).", "r²SCAN single point (24 atoms, 72 k-points, spin-polarised): 3.6 min on 16 vCPUs (Intel Xeon).", "Together these used 97 vCPU-minutes."]}}